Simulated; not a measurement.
{"formula": "Be2Te7Cl6", "space_group": "Pnnm", "property": "point defect", "of": {"defect": "O on Cl's site", "site": ["Cl", "8h", 0.143, 0.1508, 0.1453]}, "method": {"name": "r²SCAN+rVV10 supercell at one k-point, searched from several starting structures in PBEsol, corrected for its size, and set against HSE06's band edges", "program": "VASP 6.6.1, with our DFT code for the band edges and the permittivity, and pydefect 0.10.1 for the correction", "known_error": "Twenty-four acceptors' levels were 0.26 eV from measured ones on average, and mostly too deep, and localised holes were up to 0.8 eV too deep; formation energies were 0.5 eV off for Schottky and Frenkel pairs, nearly all in halides, and a like calculation of neutral oxygen vacancies was 0.8 eV off."}, "notes": ["The remaining notes are on the crystal's structure and ground state.", "The gap in r²SCAN+rVV10 is typically 20 to 30% too narrow, by our tests.", "With spin–orbit coupling a gap in r²SCAN+rVV10 is usually too narrow, so it needn't be nearer the real one than the gap without."], "caution": "Some of these results are doubtful; see the notes after them.", "structure": {"cell": {"a": 5.427, "b": 9.772, "c": 16.58}, "sites": [["Be", "4e", 0, 0, 0.0803], ["Te", "2c", 0, 0.5, 0], ["Te", "4f", 0, 0.5, 0.2408], ["Te", "8h", 0.1689, 0.1105, 0.3699], ["Cl", "4g", 0.2437, 0.9136, 0], ["Cl", "8h", 0.143, 0.1508, 0.1453]], "relaxed_in": "r²SCAN+rVV10", "starting_structure": "a measured one from the Crystallography Open Database"}, "values": {"host_band_gap_eV": 1.8, "stable_charges": [1, 0, -1], "transition_levels": [{"charges": "+1/0", "above_valence_band_eV": null, "below_conduction_band_eV": null}, {"charges": "0/-1", "above_valence_band_eV": 0.69, "below_conduction_band_eV": 1.11, "kind": "hole localised at the defect"}], "formation_energy_with_fermi_level_at_valence_band_top_eV": {"+1": 1.89, "0": 2.08, "-1": 2.77}, "formation_energy_with_fermi_level_in_mid_gap_eV": 1.87, "growth_for_these_energies": {"chemical_potentials_from_elements_at_0_K_eV": {"O": -3.07, "Cl": -1.07}, "in_equilibrium_with": ["elemental Te", "solid BeCl₂ from the Materials Project", "solid BeO from the Materials Project"]}, "unpaired_electrons": {"+1": 0, "0": 1, "-1": 0}, "capture_of_a_carrier": {"charge_before": 0, "captures": "electron", "zero_phonon_line_eV": 1.11, "relaxation_energy_eV": 0.34, "mean_phonon_energy_meV": 42, "huang_rhys_factor": null, "classical_barrier_to_nonradiative_capture_eV": 0.43, "emission_peak_if_radiative_eV": 0.77, "emission_width_at_300_K_eV": 0.34}}, "ground_state": {"method": "r²SCAN+rVV10", "program": "our DFT code", "energy_above_hull_meV_per_atom": 0, "magnetic_order": "none"}, "notes_on_the_results": {"notes": ["Charges from +1 to −1 were calculated, in a supercell of 60 atoms whose images lie 10.9 Å apart. There, at one mean-value k-point, away from Γ, VASP relaxed eleven defect structures with PBEsol, and then, with r²SCAN+rVV10, the best at each charge that the defect held. A relaxation stops, often at its first step in the second functional, once it is predicted to gain under 4 meV more in the first or 8 meV in the second, and that gain is counted. One that runs out of steps may have up to 50 meV left. The size correction (after Kumagai and Oba) uses a static permittivity taken as 10.2 to 19.2 by axis. In our DFT code's perturbation theory with r²SCAN a polar vibration is too near zero in frequency to fix the permittivity, and that vibration is taken as real and very soft. Of two sites it is on the one that is lowest at a charge of −1, by 0.05 eV in PBEsol. Its other charges were started only there, and on another site its levels may differ.", "Aligned by the mean electrostatic potential, HSE06's valence-band top lies 0.28 eV below r²SCAN+rVV10's, and its conduction-band bottom 0.18 eV above r²SCAN+rVV10's, whose gap is 1.34 eV with the supercell's settings. These values leave out spin–orbit coupling, which narrows the ground state's gap by 0.16 eV. Unless it is said below, a deep level stays put while those edges move, so its depth changes by that edge's shift.", "The level (+1/0) isn't settled, since if the localised hole comes out too deep, it comes out too near the valence band. The crossing (+1/−1) doesn't depend on that, and lies 0.44 eV above the valence-band top. At the level (0/−1) the hole is localised on and around one Te (one with 1 O and 1 Te neighbours). Its energy is taken from the orbital that it empties, in the distorted cell with that orbital filled, since r²SCAN would spread it out, and moves with the valence-band top from r²SCAN to HSE06.", "At a charge of −1, it has 1 Be at 1.51 Å, where Cl had 1 Be at 1.98 Å, and lies 0.8 Å off the site. At a charge of +1, it has 1 Be at 1.58 Å and 1 Te at 1.88 Å, where Cl had 1 Be at 1.98 Å, and lies 1.6 Å off the site, and one Cl atom has moved 1.3 Å towards the defect's site. At a charge of 0 the defect has the localised hole. 51% of its orbital is on one Te, with 22% on one O nearby. The Te's bond to O, of 1.94 Å, shortens by 0.05 Å, and its bond to Te, of 2.75 Å, lengthens by 0.08 Å. At one O, the angle between its two bonds opens from 122° to 137°.", "By these energies the crystal can't form from Cl₂ at 1000 K and 1 bar (−1.20 eV for Cl), so the growth that needs the least of that gas is taken, whether or not it is the best.", "At a charge of 0 the defect can capture an electron from the conduction-band bottom, which frees 1.11 eV. The atoms then move, by 5.3 amu^½ Å in mass-weighted distance, and give 0.34 eV to phonons, so the emission peaks at 0.77 eV. Of that relaxation, 0.09 eV is the correction for the cell's size, mostly for the ions' polarisation beyond it. The motion and its forces are only those within the cell. By the forces that set off that motion, the phonons' mean energy is 42 meV, and so the Huang–Rhys factor is 8.2. That makes the band 0.28 eV wide at half its height in the cold, and 0.34 eV at 300 K. The two states' parabolas cross 0.43 eV up, which is the classical barrier to capture without light. Any error in HSE06's gap passes into these energies. Stiff modes rule the phonons' mean energy, and far softer ones the atoms' motion, so that Huang–Rhys factor can't be trusted. The electron is taken from its band's edge, though by this method it first traps itself in this crystal, by 0.17 eV, which would lower the zero-phonon line by as much. In our tests in GaN, this method's emission peaks were 0.15 to 0.9 eV too low.", "These numbers aren't settled, and are only for information. Counted from the valence-band top, the runs put the level (+1/0) at 0.20 eV.", "The charge 0 is stable by only 0.24 eV, which is within this method's error, so it may not be stable at all. Only the nearest neighbours are listed, so longer bonds may be left out.", "The remaining notes are on the crystal's structure and ground state.", "The ground state's band edges weren't searched for again with spin–orbit coupling, so its gap with that may be too wide."]}, "run_times": {"this_property": ["Our DFT code, r²SCAN single point (30 atoms, 12 k-points): 20 s on 4 vCPUs (AMD EPYC).", "Our DFT code, r²SCAN single point (30 atoms, 48 k-points): 16 s on 16 vCPUs (AMD EPYC).", "Our DFT code, r²SCAN single point with band energies, 5 runs (30 atoms): from 13 s (12 k-points, bands at 15 k-points) to 25 s (12 k-points, bands at 28 k-points) on 16 vCPUs, summing to 1.8 min.", "Our DFT code, HSE06 single point with band energies (30 atoms, 8 k-points, bands at 3 k-points): 3.0 min on 32 vCPUs (Intel Xeon).", "Our DFT code, r²SCAN DFPT Γ-point phonons, permittivity and Born charges with their ground state (30 atoms, 24 k-points, further k-points of its own for the field's response): 2.6 min on 16 vCPUs (AMD EPYC).", "Our DFT code, r²SCAN DFPT Γ-point phonons with their ground state (30 atoms, 72 k-points): 9.0 min on 16 vCPUs (Intel Xeon).", "pydefect, finite-size charge corrections, 29 runs: 2 to 4 s each on 4 vCPUs (Intel Xeon), summing to 78 s.", "Its runs, timed or not, include those on the perfect crystal, and any on an element, but not those behind its hull of competing phases."]}}